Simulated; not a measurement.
{"formula": "ScTiRu2", "space_group": "P4/mmm", "property": "Bader charges", "method": {"name": "r²SCAN, with Bader's analysis of the density", "program": "our DFT code", "known_error": "In our tests on over 100 crystals, our DFT code's and VASP's mean charges of an element differed by 0.01 e in the median, and by about 0.3 e at most, in perchlorates, where our DFT code's match a calculation with all the electrons."}, "notes": ["A Bader charge is not an oxidation state: in a salt it's usually smaller, and in an alloy it also counts how the atoms share the space.", "Our own script averages the atoms' charges, and gives any maximum of the density on a bond between two like atoms of a non-metal or metalloid to those atoms.", "Electrons between the atoms, as in an electride, count as an atom's unless the density has a maximum there."], "values": {"mean_charges_e": {"Sc": 1.48, "Ti": 1.43, "Ru": -1.45}, "mean_basin_volumes_Å3": {"Sc": 9.8, "Ti": 9.3, "Ru": 21.0}}, "structure": {"cell": {"a": 3.116, "c": 6.31}, "sites": [["Sc", "1a", 0, 0, 0], ["Ti", "1b", 0, 0, 0.5], ["Ru", "2h", 0.5, 0.5, 0.2655]], "relaxed_in": "r²SCAN", "starting_structure": "a calculated one from the Open Quantum Materials Database"}, "ground_state": {"method": "r²SCAN", "program": "our DFT code", "energy_above_hull_meV_per_atom": 0, "magnetic_order": "none"}, "run_times": {"this_property": ["Our DFT code, r²SCAN single point with Bader charges (4 atoms, 3,388 k-points): 16 s on 4 vCPUs (AMD EPYC)."]}}